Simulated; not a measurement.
{"formula": "Mn2CrTaO6", "space_group": "R3", "property": "Bader charges", "method": {"name": "r²SCAN+U (U = 1.7 eV on Mn and 1 eV on Cr), with Bader's analysis of the density", "program": "our DFT code", "known_error": "In our tests on over 100 crystals, our DFT code's and VASP's mean charges of an element differed by 0.01 e in the median, and by about 0.3 e at most, in perchlorates, where our DFT code's match a calculation with all the electrons."}, "notes": ["A Bader charge is not an oxidation state: in a salt it's usually smaller, and in an alloy it also counts how the atoms share the space.", "Our own script averages the atoms' charges, and gives any maximum of the density on a bond between two like atoms of a non-metal or metalloid to those atoms.", "The values leave out spin–orbit coupling.", "The remaining notes are on the crystal's structure and ground state.", "In our tests on oxides, the gap in r²SCAN with a U missed measured ones by 0.5 eV on average, and was about as often too wide as too narrow.", "r²SCAN+U can choose the wrong magnetic order, or give one to a crystal that really has none."], "values": {"mean_charges_e": {"Mn": 1.54, "Cr": 1.91, "Ta": 3.0, "O": -1.33}, "mean_basin_volumes_Å3": {"Mn": 10.2, "Cr": 7.7, "Ta": 8.9, "O": 12.1}}, "structure": {"cell": {"a": 5.252, "c": 13.742}, "sites": [["Mn", "3a", 0, 0, 0], ["Mn", "3a", 0, 0, 0.493], ["Cr", "3a", 0, 0, 0.7157], ["Ta", "3a", 0, 0, 0.2176], ["O", "9b", 0.0571, 0.3426, 0.2915], ["O", "9b", 0.0588, 0.7135, 0.7915]], "relaxed_in": "r²SCAN+U (U = 1.7 eV on Mn and 1 eV on Cr)", "starting_structure": "a calculated one from the Alexandria database"}, "ground_state": {"method": "r²SCAN+U", "program": "our DFT code", "energy_above_hull_meV_per_atom": 44, "magnetic_order": "antiferromagnetic"}, "run_times": {"this_property": ["Our DFT code, r²SCAN+U single point with Bader charges (20 atoms, 196 k-points, spin-polarised): 48 s on 16 vCPUs (AMD EPYC)."]}}